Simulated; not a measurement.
{"step": "CH2* + O* → CH* + OH*", "face": "Pt(111)", "about": "Part of a network of reactions for the thermal atomic layer deposition of Pt on itself. The slab was cut from the crystal at rev-vdW-DF2's lattice (a = 3.954 Å), and is 6.8 Å thick, with its lowest 50% of atoms held. In rev-vdW-DF2's tests of this slab with Cl, CO and an adatom, a finer k-mesh than the energies' moved an energy of adsorption by up to 0.02 eV (1.5%), a wider cell (where the site was the same) by 0.03 eV (1.7%), and more held layers by 0.04 eV (2.7%), where the percentages are of those energies' mean size.", "method": "Plane-wave PAW DFT in our DFT code. rev-vdW-DF2 made the structures and vibrations, from starts that learned potentials proposed, and r²SCAN+rVV10, optB88-vdW and RPBE are single points on those structures. optB88-vdW is close kin to rev-vdW-DF2, so their agreement shows little, and RPBE has no dispersion, so it binds large fragments too weakly. A star marks what is adsorbed. Each fragment is alone in its cell on a clean face, where a film that grows is crowded and rough. Energies are electronic, with no zero-point energy unless they say so. The slab is Pt76, with its lowest 38 atoms held, in a cell of 1.29 nm² by 22.5 Å, with a dipole correction. Its k-mesh is 2×2 shifted for structures and 3×3 shifted for energies, which are extrapolated from a Gaussian smearing of 0.2 eV. Each energy had a search for lower electronic states. rev-vdW-DF2's also tested for a magnet, and the other methods have spin only where it found one. Wavenumbers are with the slab held still, so by the reduced mass the stretch of a bond to one of its atoms is too low, by up to about half where that atom is much the lighter. Reactants and products are each at their lowest found, and apart, from runs that aren't among those timed here. Atoms count as bonded within 1.22 times the sum of their covalent radii plus 0.1 Å, and hollows of different stacking aren't told apart.", "search": "The learned potential PET-MAD began 18 scans and 40 guesses with the bonds half made, and refined the lowest, which it also tried at 24 other places. Another learned potential climbed from 32 copies of the lowest tops. DFT tried 2 of the lowest paths, and a lower one may exist. Moves between sites and conformers are taken to be faster than the step. One calculator jumped between all these structures, which is the likely cause of any warning on its trajectory's energy.", "known_errors": ["Against 15 barriers of small molecules on Ru, Rh, Ir and NiAl, derived from measurements (three are those of functionals that match molecular beams, one of them RPBE), the mean absolute error was 0.41 eV (46% of the mean size) in rev-vdW-DF2, 0.50 (55%) in r²SCAN+rVV10, 0.35 (39%) in optB88-vdW and 0.16 (18%) in RPBE. On average rev-vdW-DF2 put the 7 from the gas 0.56 eV (77%) too low, the 5 splittings on the surface 0.29 eV (31%) too low and the 3 recombinations 0.28 eV (22%) too high. In rev-vdW-DF2, 29 differences between them of over 0.2 eV (0.87 on average) were 58% off, and 86% had the right sign. So rev-vdW-DF2 missed our pass mark (0.2 eV and 25%, with differences under 50% off and 85% right in sign). RPBE met it. Trends between faces are barely tested. No measured case had a halogen, a precursor or a large ligand, or was on Mo or a silicide.", "A random 162 steps were searched again on PET-MAD alone, about three times as hard and from another seed. In rev-vdW-DF2 its top was over 0.1 eV lower (about 14% of a typical barrier) in 24, and that much higher in 11. Only 10 of the lower ones were converged saddles that lead to the products, and those were at most 0.5 eV lower.", "As a test of the program alone, VASP made r²SCAN+rVV10 single points on the same structures for 1099 steps of smaller fragments without spin. Its barriers differed from our DFT code's by a mean 0.004 eV (0.6% of their mean size), and by at most 0.03."], "outcome": "The top is a saddle that was converged on DFT's forces, with a negative curvature along its mode. DFT relaxations from its two sides gave the structures before and after it. Those could stop at 0.05 eV/Å, so either may be a shelf and no true minimum.", "top_above_the_reactants_eV": {"rev-vdW-DF2": 1.37, "r²SCAN+rVV10": 1.48, "optB88-vdW": 1.43, "RPBE": 1.39, "range": "0.11 eV, 8% of their mean size (0.11 eV without RPBE)"}, "reaction_energy_eV": {"rev-vdW-DF2": -0.59, "r²SCAN+rVV10": -0.62, "optB88-vdW": -0.54, "RPBE": -0.63, "range": "0.09 eV, 15% of their mean size (0.08 eV without RPBE)", "signs": "agree"}, "rates": {"about": "By transition-state theory, at kT/h over the highest in free energy of the top and the two sides, with no tunnelling, diffusion or count of equivalent paths. Where two fragments meet, a constant is per site, and is to be multiplied by both coverages. The adsorbate's atoms vibrate harmonically on a rigid slab, with imaginary modes and those under 50 cm⁻¹ raised to that, which understates the entropy of what is loosely bound.", "°C": [200, 300, 400], "forward": {"rev-vdW-DF2_zero_point_change_to_the_top_eV": -0.15, "rev-vdW-DF2_prefactor_over_the_top_at_300_°C_per_s": "8.2e+12", "log10_rate_constant_per_s": {"rev-vdW-DF2": [-0.1, 2.2, 3.9], "r²SCAN+rVV10": [-1.3, 1.2, 3.0], "optB88-vdW": [-0.7, 1.7, 3.4], "RPBE": [-0.4, 2.0, 3.7], "range": [1.2, 1.0, 0.9], "range_without_RPBE": [1.2, 1.0, 0.9]}}, "backward": {"rev-vdW-DF2_zero_point_change_to_the_top_eV": -0.15, "rev-vdW-DF2_prefactor_over_the_top_at_300_°C_per_s": "6.6e+12", "log10_rate_constant_per_s": {"rev-vdW-DF2": [-6.4, -3.0, -0.6], "r²SCAN+rVV10": [-8.0, -4.3, -1.7], "optB88-vdW": [-6.6, -3.1, -0.7], "RPBE": [-7.1, -3.6, -1.1], "range": [1.6, 1.3, 1.1], "range_without_RPBE": [1.6, 1.3, 1.1]}}}, "in_rev-vdW-DF2": {"apart": {"CH2*": "C to 2 Pt", "O*": "O to 3 Pt", "CH*": "C to 3 Pt", "OH*": "O to 2 Pt"}, "along_the_path": {"before": {"eV_against_the_top_on_the_structures_mesh": -1.18, "parting_C1–H2_Å": 1.1, "forming_H2–O4_Å": 2.34, "bonded": "C to 2 Pt; O to 3 Pt"}, "top": {"eV_against_the_top_on_the_structures_mesh": 0.0, "parting_C1–H2_Å": 1.34, "forming_H2–O4_Å": 1.3, "bonded": "C to 2 Pt; O to 2 Pt"}, "after": {"eV_against_the_top_on_the_structures_mesh": -1.88, "parting_C1–H2_Å": 2.9, "forming_H2–O4_Å": 0.98, "bonded": "C to 3 Pt; O to 2 Pt"}}, "at_the_top": {"bonds_to_the_slab_Å": {"C1–Pt(s)": [1.99, 2.0], "O4–Pt(s)": [2.03, 2.07]}, "own_bonds_Å": {"C1–H2": 1.34, "C1–H3": 1.1}, "bader_charge_e": -0.63, "bader_charges_e": {"C1": -0.33, "H2": 0.37, "H3": 0.09, "O4": -0.75}, "work_function_eV": {"clean": 5.95, "with_it": 5.81}, "d_band_centre_of_the_bonded_atoms_when_clean_eV": -2.18, "largest_move_of_a_slab_atom_Å": 0.28, "wavenumbers_cm-1": "1549i 175 324 424 457 523 605 721 797 1059 1284 2964", "structure_Å": "C1 0.00 0.00 1.50; H2 -0.09 1.32 1.73; H3 -0.16 -0.66 2.36; O4 -0.02 2.60 1.50; Pt(s) -1.25 0.34 -0.01; Pt(s) 1.46 -0.44 0.20; Pt(s) -1.37 3.35 0.12; Pt(s) 1.34 2.41 0.00"}}, "run_times": ["a search for a fragment's poses with the learned potential PET-MAD (79 atoms): 92 s on 16 vCPUs (Intel Xeon).", "a search for a step's saddles with the learned potential PET-MAD (80 atoms): 2,735 s on 16 vCPUs (Intel Xeon).", "rev-vdW-DF2 search for a saddle and its ends in our DFT code, with the learned potential PET-MAD choosing the steps (80 atoms): 791 s on 16 vCPUs (AMD EPYC).", "rev-vdW-DF2 relaxation of a slab in our DFT code (76 atoms): 85 s on 16 vCPUs (Intel Xeon).", "rev-vdW-DF2 single point on a slab in our DFT code, with a search for lower electronic states, 3 runs (76 to 80 atoms): 46 to 660 s each on 16 vCPUs (AMD EPYC, Intel Xeon).", "r²SCAN+rVV10 single point on a slab in our DFT code, with a search for lower electronic states, 2 runs (76 to 80 atoms): 208 to 290 s each on 16 vCPUs (AMD EPYC, Intel Xeon).", "optB88-vdW single point on a slab in our DFT code, with a search for lower electronic states, 2 runs (76 to 80 atoms): 71 to 287 s each on 16 vCPUs (AMD EPYC, Intel Xeon).", "RPBE single point on a slab in our DFT code, with a search for lower electronic states, 2 runs (76 to 80 atoms): 60 to 78 s each on 16 vCPUs (AMD EPYC).", "searches for saddles and their ends with a learned potential, and not DFT (80 atoms): 18 s on one shared H100.", "rev-vdW-DF2 force constants of an adsorbate by finite differences in our DFT code (80 atoms): 576 s on 16 vCPUs (AMD EPYC)."]}